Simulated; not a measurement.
{"formula": "ErCu4Al8", "space_group": "I4/mmm", "property": "dilute substitutional solute", "of": {"solute": "La"}, "method": {"name": "r²SCAN supercell, relaxed in a fixed cell and corrected for its strain", "program": "our DFT code", "known_error": "In pure non-magnetic metals, plain r²SCAN missed 22 measured heats of solution by 0.13 eV on average and up to 0.5, 32 changes of volume by 0.6 Å³ and up to 3.8, with transition metals' the worst, and 18 bindings with a vacancy by 0.07 eV and up to 0.2, and all three heats at saturation were 0.3 to 0.7 eV too high; no compound was checked."}, "notes": ["One atom of La took the place of one of Er or Al or Cu in a supercell of 52 atoms that repeats every 10.1 Å, and the atoms were relaxed in the fixed cell. Each of four unlike sites was calculated.", "An element's sites are numbered in the order in which the structure lists them.", "The remaining notes are on the crystal's structure and ground state.", "Er is calculated as trivalent, with its 4f electrons held in the core, so their moment and levels are left out. Its PAW file is pslibrary's, regenerated with an added f projector that was set by agreement with VASP."], "values": {"replaces": "Er", "heat_of_solution_from_its_element_eV": -1.72, "chemical_potential_of_the_replaced_atom_for_that_heat_from_its_element_eV": -1.85, "heat_of_solution_at_saturation_eV": 0.31, "change_of_volume_Å3_per_solute_atom": 8.2}, "structure": {"cell": {"a": 8.725, "c": 5.078}, "sites": [["Er", "2a", 0, 0, 0], ["Cu", "8f", 0.25, 0.25, 0.25], ["Al", "8i", 0.348, 0, 0], ["Al", "8j", 0.2815, 0.5, 0]], "relaxed_in": "r²SCAN", "starting_structure": "a calculated one from the Materials Project"}, "ground_state": {"method": "r²SCAN", "program": "our DFT code", "energy_above_hull_meV_per_atom": 0, "magnetic_order_without_4f_moments": "none"}, "notes_on_the_results": {"notes": ["Its heat of solution on Er is −1.72 eV, counted from double hcp La (space group P6_3/mmc), so dissolving it gives off heat. That is for the growth of the host that favours the solute most, with a chemical potential, counted from the element at 0 K, of −1.85 eV for Er, in equilibrium with solid CuAl₂ from the Materials Project. The heat would be 2.46 eV on Al1, 3.32 eV on Al2 and 4.44 eV on Cu, in the growth that favours each. So those differences needn't be site preferences. The La prefers the site of Er to that of Al1 by 4.24 eV where the host is grown poorest in Er or Cu, and the site of Er to that of Al1 by 4.01 eV where it is poorest in Al. At saturation the heat on Er is 0.31 eV, with chemical potentials, counted from the elements at 0 K, of −2.03 eV for La and −1.85 eV for Er, in equilibrium with solid CuAl₂ from the Materials Project, solid ErCu₅Al₇ (structure by analogy) and solid LaCu₂Al₅ from Alexandria. That heat depends on how stable solid ErCu₅Al₇ and solid LaCu₂Al₅ really are, for which only a predicted structure was used. The higher the heat at saturation, the less dissolves.", "With the La on Er, relaxing moves the nearest atoms: 12 Al by 0.03 Å outwards; 8 Cu by 0.03 Å outwards. The La stays on the site, and as nearest neighbours has 12 Al at 3.06 to 3.21 Å and 8 Cu at 3.37 Å. By the cell's stress and the host's bulk modulus, each atom of La would swell the crystal by 8.2 Å³, or 55% of a mean atom's volume. For the fixed cell's strain, 0.02 eV has been taken off its energy there. This state has no moments, and no run started with one on the solute.", "On Al1 the La would change the volume by +24.3 Å³, and has 9 Al at 2.77 to 3.12 Å, 4 Cu at 2.90 Å and 1 Er at 3.29 Å. On Al2 it would change the volume by +27.1 Å³, ends 0.76 Å off the site, and has 4 Cu at 2.68 to 3.00 Å, 5 Al at 2.80 to 2.98 Å and 1 Er at 2.93 Å. On Cu it would change the volume by +36.7 Å³, ends 0.75 Å off the site, and has 2 Cu at 2.60 to 3.09 Å, 8 Al at 2.71 to 3.11 Å and 1 Er at 3.00 Å.", "No site between the atoms was calculated. Each cell was relaxed again after the La had been pushed 0.3 Å off its place, so that no symmetry could hold it. That lowered the cell's energy by 0.39 eV for the lone La on Al2 and 0.42 eV for the lone La on Cu, and the results above are for those forms. A lower form may still have been missed. Zero-point motion and the entropy of vibrations are left out. The 4f electrons of Er are held in the core, so their moments are left out, and their number can't change."]}, "run_times": {"this_property": ["Choice of a supercell: 2 s on 16 vCPUs (AMD EPYC).", "Our DFT code, r²SCAN single point, 15 runs: from 9 s (13 atoms, 768 k-points) to 7.3 min (52 atoms, 192 k-points) on 16 vCPUs, summing to 25 min.", "Our DFT code, r²SCAN relaxation in a fixed cell, 14 runs (52 atoms, 3×3×3 k-mesh): from 22 s (4 steps) to 3.6 min (8 steps) on 16 vCPUs, summing to 16 min.", "Together these used 11 vCPU-hours.", "Its runs, timed or not, include those on the perfect crystal, but not any shared ones behind its elements' energies and its competing phases."]}}